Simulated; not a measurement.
{"film": "amorphous GeSe₂", "gas": "H₂O", "method": "Plane-wave PAW DFT in VASP 6.6.1, at Γ, in fixed periodic cells with one neutral molecule or atom of the gas. The learned potential PET-MAD-S 1.6, with D3, proposed the sites and paths, and chose the optimiser's steps. Any structure here was then relaxed on r²SCAN+rVV10's own forces, with a cutoff of 400 eV and VASP's standard PAW datasets for most non-metals. Those settings also gave the vibrations, and leave multiple bonds such as N₂'s about 1% too long. Energies are single points at those structures, with more accurate datasets and a cutoff of 600 eV, in r²SCAN+rVV10, rev-vdW-DF2, PBE0-D3(BJ) and r²SCAN. The last lacks long-range dispersion, and any of them may prefer another site or path than the first's. Spin is assumed to be absent. Energies have no zero-point or thermal term, unless they say so.", "cells": "The film is modelled by 6 periodic cells, with no surface, which were chosen from 10 for a low energy and a wide gap. First a learned NEP potential quenched them from the melt at a median of about 0.5 K/ps under 0.3 GPa, and the learned PET-MAD-S 1.6 annealed those. r²SCAN, in an earlier build of our DFT code, then aged each by keeping whichever of over 100 local disturbances lowered it, and r²SCAN+rVV10 relaxed it to zero stress. This case tried 5 of them, with their atoms relaxed again in VASP.", "check_against_measurements": "This case has no verdict of its own. r²SCAN+rVV10's medians, with zero-point energy, were compared with measurements by marks that were set beforehand. For He, Ne, H₂, O₂, Ar and N₂ in plain, melt-quenched amorphous SiO₂ they're 0.07 eV from silica glass's heats of solution on average, and five bind too strongly. That passes the mark of 0.1 eV, but is 64% of their mean size, so it shows little more than that they're small. SiO₂ of ordinary density that was built by bond switching does the same.", "known_errors": "These are in r²SCAN+rVV10, with percentages of the values' mean size. A case's cells scatter by 0.12 eV (33%) on average, as a standard deviation, so a median of five is itself rough. In cells of 22 films, nearly all of light elements, eight k-points, relaxing at the final settings, or single points in a second code (our DFT code) each moved the value by at most 0.006 eV (under 2%) on average, as did eight copies of the cell with one molecule, in the learned potential. A harder search from another seed found a site more than 0.05 eV lower in 1 of 30 cells, by 0.38 eV (57% of that one).", "film_alone": {"atoms_in_a_cell": {"Ge": 34, "Se": 68}, "density_g_per_cm3": 4.17, "median_gap_at_Γ_eV": {"r²SCAN+rVV10": 1.17, "rev-vdW-DF2": 0.94, "PBE0-D3(BJ)": 2.36, "r²SCAN": 1.17}}, "definitions": "A cell's energy of solution is that of moving one molecule or atom from the vacuum to the lowest site found in that cell, and is negative where it binds. The gas has to stay whole, with no new covalent bond, though it may bind to a metal's ion, and H₂O, NH₃, HF and H₂ to any cation. The potential relaxed it from dozens of starts in each cell, and r²SCAN+rVV10 from the lowest few of those. A real film also has rare sites that cells so small lack, which could hold the first of a gas more tightly. The gas's vibrations are harmonic, with the film held. One whose force constant is negative or under 0.05 eV/Å² is listed as soft, and is raised to that wherever it's used. The film's strain energy is that of its atoms as they stand, with the gas taken away, minus the relaxed film's. Two of the film's atoms count as bonded up to 0.33 Å beyond their covalent radii's sum, but not a metal to a metal, Si or Ge, nor two cations that only share an edge. A bond is listed as broken or made only if their distance also changes by more than 0.5 Å.", "cells_with_a_value": 5, "free_gas_in_r²SCAN+rVV10": {"bonds_Å": [0.964, 0.965], "wavenumbers_per_cm": [1610, 3790, 3910]}, "median_energy_of_solution_eV": {"r²SCAN+rVV10": -0.56, "rev-vdW-DF2": -0.5, "PBE0-D3(BJ)": -0.51, "r²SCAN": -0.38}, "methods_with_dispersion_agree": {"on_the_sign": true, "spread_eV": 0.06, "as_a_percent_of_r²SCAN+rVV10's": 11}, "r²SCAN+rVV10's_median_with_the_gas's_zero-point_energy_eV": -0.48, "by_cell": {"cell 1": {"energy_above_the_free_gas_eV": {"r²SCAN+rVV10": -0.56, "rev-vdW-DF2": -0.5, "PBE0-D3(BJ)": -0.51, "r²SCAN": -0.38}, "r²SCAN+rVV10": {"zero-point_energy_above_the_free_gas's_eV": 0.06, "gas's_wavenumbers_per_cm": [80, 140, 150, 310, 370, 400, 1590, 3610, 3710], "gas's_bonds_Å": [0.972, 0.973], "nearest_contacts_Å": "H···Se 2.54, H···Se 2.63, O···Se 3.04, H···Se 3.05, O···Ge 3.17, H···Se 3.36", "gas's_Bader_charge": -0.06, "from_its_centre_to_the_untouched_film's_nearest_atom_Å": 3.08, "film's_largest_move_Å": "Se 0.11", "film's_strain_energy_eV": 0.03, "film's_bonds_changed": "none", "gas's_atoms_from_its_centre_Å": "O -0.02 -0.05 -0.03; H 0.38 0.00 0.85; H -0.02 0.85 -0.38", "film's_atoms_within_4_Å_of_that_centre": "Se -2.87 -0.38 -1.05; Se -0.74 -2.79 1.32; Ge -1.85 -2.55 -0.71; Se -0.48 2.84 -1.89; Se 1.31 0.55 3.25; Se 1.98 0.49 -3.06; Se -0.58 -2.64 -2.73; Se 2.73 -2.56 -1.01; Se 1.10 2.84 2.50"}}, "cell 2": {"energy_above_the_free_gas_eV": {"r²SCAN+rVV10": -0.56, "rev-vdW-DF2": -0.4, "PBE0-D3(BJ)": -0.56, "r²SCAN": -0.37}, "r²SCAN+rVV10": {"zero-point_energy_above_the_free_gas's_eV": 0.08, "gas's_wavenumbers_per_cm": [180, 270, 390, 500, 820, 910, 1490, 2900, 3120], "gas's_bonds_Å": [0.999, 1.01], "nearest_contacts_Å": "O···Ge 1.98, H···Se 2.11, H···Se 2.23, H···Se 3.08, H···Ge 3.24, H···Ge 3.24", "gas's_Bader_charge": -0.03, "from_its_centre_to_the_untouched_film's_nearest_atom_Å": 2.52, "film's_largest_move_Å": "Ge 1.01", "film's_strain_energy_eV": 0.76, "film's_bonds_changed": {"broken": {"Ge–Se": 1}}, "gas's_atoms_from_its_centre_Å": "O -0.06 0.02 -0.02; H 0.57 0.52 0.59; H 0.36 -0.85 -0.28", "film's_atoms_within_4_Å_of_that_centre": "Ge -0.41 1.13 -1.61; Se 1.70 2.05 1.52; Se 0.67 -2.56 -1.67; Se -0.59 3.17 -0.47; Se -2.24 0.01 -2.46; Se 1.59 0.97 -2.82; Se -1.12 0.07 3.39; Se 2.25 -1.78 2.25"}}, "cell 3": {"energy_above_the_free_gas_eV": {"r²SCAN+rVV10": -0.54, "rev-vdW-DF2": -0.5, "PBE0-D3(BJ)": -0.49, "r²SCAN": -0.38}, "r²SCAN+rVV10": {"zero-point_energy_above_the_free_gas's_eV": 0.05, "gas's_wavenumbers_per_cm": [70, 110, 120, 210, 280, 360, 1570, 3660, 3790], "gas's_bonds_Å": [0.97, 0.972], "nearest_contacts_Å": "H···Se 2.61, O···Ge 3.14, O···Se 3.15, H···Se 3.15, O···Se 3.15, H···Se 3.46", "gas's_Bader_charge": -0.02, "from_its_centre_to_the_untouched_film's_nearest_atom_Å": 3.13, "film's_largest_move_Å": "Se 0.23", "film's_strain_energy_eV": 0.04, "film's_bonds_changed": "none", "gas's_atoms_from_its_centre_Å": "O -0.02 0.06 0.02; H 0.85 -0.07 -0.38; H -0.46 -0.81 0.03", "film's_atoms_within_4_Å_of_that_centre": "Se -1.81 1.25 -2.28; Ge -2.40 2.10 -0.02; Se -0.41 3.10 0.77; Se -2.93 -1.63 -0.16; Se 0.50 -0.55 3.47; Ge -3.65 0.24 1.03; Se -1.09 -2.24 -3.06"}}, "cell 4": {"energy_above_the_free_gas_eV": {"r²SCAN+rVV10": -0.51, "rev-vdW-DF2": -0.48, "PBE0-D3(BJ)": -0.45, "r²SCAN": -0.33}, "r²SCAN+rVV10": {"zero-point_energy_above_the_free_gas's_eV": 0.06, "gas's_wavenumbers_per_cm": [70, 90, 160, 240, 320, 350, 1590, 3660, 3760], "gas's_bonds_Å": [0.971, 0.972], "nearest_contacts_Å": "H···Se 2.59, H···Se 2.79, O···Se 2.85, O···Ge 3.30, O···Se 3.40, H···Ge 3.52", "gas's_Bader_charge": -0.03, "from_its_centre_to_the_untouched_film's_nearest_atom_Å": 2.98, "film's_largest_move_Å": "Se 0.22", "film's_strain_energy_eV": 0.05, "film's_bonds_changed": "none", "gas's_atoms_from_its_centre_Å": "O 0.00 -0.05 -0.05; H -0.39 -0.16 0.83; H 0.31 0.88 -0.06", "film's_atoms_within_4_Å_of_that_centre": "Se -1.43 -2.00 -1.56; Ge 0.90 -2.49 -2.08; Se 2.22 -2.62 -0.15; Se 1.24 3.07 0.96; Se -0.05 0.35 3.55; Se -3.00 1.40 -1.58; Se 1.23 -0.52 -3.44; Ge 1.63 1.93 3.03"}}, "cell 5": {"energy_above_the_free_gas_eV": {"r²SCAN+rVV10": -0.66, "rev-vdW-DF2": -0.56, "PBE0-D3(BJ)": -0.63, "r²SCAN": -0.47}, "r²SCAN+rVV10": {"zero-point_energy_above_the_free_gas's_eV": 0.07, "gas's_wavenumbers_per_cm": [90, 160, 210, 360, 400, 560, 1570, 3430, 3700], "gas's_bonds_Å": [0.972, 0.983], "nearest_contacts_Å": "H···Se 2.35, H···Se 2.64, O···Se 2.85, O···Ge 2.90, H···Se 3.02, H···Se 3.08", "gas's_Bader_charge": -0.07, "from_its_centre_to_the_untouched_film's_nearest_atom_Å": 2.76, "film's_largest_move_Å": "Se 0.22", "film's_strain_energy_eV": 0.08, "film's_bonds_changed": "none", "gas's_atoms_from_its_centre_Å": "O -0.02 -0.03 0.05; H 0.54 -0.36 -0.68; H -0.16 0.91 -0.14", "film's_atoms_within_4_Å_of_that_centre": "Se -1.98 -0.33 2.10; Ge 0.10 -1.34 2.64; Se 0.55 -2.92 0.91; Se 1.99 -1.09 -2.39; Se -1.72 -1.56 -2.56; Se 2.61 2.25 -0.31; Se -0.79 3.47 0.02; Ge 2.33 1.93 2.04; Se -0.17 2.10 -2.98; Ge -2.08 0.77 -3.03; Ge 3.58 0.21 -1.27; Se 2.12 -0.11 3.23"}}}, "run_times": ["r²SCAN+rVV10 relaxation and vibrations of the free gas, in VASP (3 atoms): 507 s on 16 vCPUs (Intel Xeon).", "single points in r²SCAN+rVV10, then rev-vdW-DF2, then r²SCAN, then PBE0-D3(BJ), in VASP, 16 runs (3 to 105 atoms): 158 to 8,654 s each on 16 vCPUs (AMD EPYC, Intel Xeon).", "r²SCAN+rVV10 relaxation of the film alone, in VASP, 12 runs (102 atoms): 829 to 3,483 s each on 16 vCPUs (AMD EPYC, Intel Xeon).", "the search for sites and paths with the learned potential PET-MAD-S 1.6, 5 runs (105 atoms): 3,147 to 6,888 s each on 16 vCPUs (AMD EPYC, Intel Xeon).", "r²SCAN+rVV10 relaxation of the gas at a site, in VASP, 20 runs (105 atoms): 472 to 4,861 s each on 16 vCPUs (AMD EPYC, Intel Xeon).", "r²SCAN+rVV10 search for the saddle at a top, in VASP, 51 runs (105 atoms): 1,079 to 9,422 s each on 16 vCPUs (AMD EPYC, Intel Xeon).", "r²SCAN+rVV10 relaxations from both sides of the highest top, in VASP, 5 runs (105 atoms): 5,097 to 8,761 s each on 16 vCPUs (AMD EPYC).", "single points in r²SCAN+rVV10, in VASP, 10 runs (102 atoms): 741 to 1,563 s each on 16 vCPUs (AMD EPYC, Intel Xeon).", "r²SCAN+rVV10 vibrations of the gas in the held film, in VASP, 10 runs (105 atoms): 3,111 to 8,674 s each on 16 vCPUs (AMD EPYC, Intel Xeon)."]}